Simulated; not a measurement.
{"formula": "RuW2Te4", "space_group": "P1", "property": "refractive index and optical absorption", "method": {"name": "r²SCAN+rVV10 by independent particles, moved to HSE06's gap, without excitons, local fields, phonons or spin–orbit coupling", "program": "dft", "known_error": "In our tests on 54 crystals with direct gaps over 1.2 eV, it missed the refractive index measured below the gap by 3% on average, while Abbe numbers were about a quarter too high, and absorption near the edge was often only half the measured."}, "notes": ["If p, d or f levels of W and Te form a band edge, spin–orbit coupling mixes them, which can brighten a weak or forbidden transition, though not one that parity forbids.", "The onsets share the error of HSE06's gap. In our tests on 13 compounds of Ru, Rh or Os without moments, to which it gave under 2.3 eV, HSE06's gap was always wider than the measured one, by 0.35 eV on average.", "Coordinates of k are in the reciprocal axes of the conventional cell.", "The remaining notes are on the crystal's structure and ground state.", "The ground state's two gaps alone don't show whether spin–orbit coupling has inverted the bands.", "With spin–orbit coupling a gap in r²SCAN+rVV10 is usually too narrow, unless the bands are inverted, so it needn't be nearer the real one than the gap without."], "caution": "Some of these results are doubtful; see the notes after them.", "values": {"refractive_index_at_long_wavelengths": 4.45, "electronic_permittivity": 19.8, "refractive_index_at_589_nm": 3.98, "refractive_index_at_589_nm_by_polarisation": {"at 40° from c": 3.74, "at 37° from a": 4.02, "at 50° from c": 4.22}, "birefringence_at_long_wavelengths": 0.409, "birefringence_at_589_nm": 0.473, "abbe_number": null, "onset_of_direct_absorption_at_1_per_μm_eV": 0.8, "onset_above_band_gap_eV": 0.26, "onset_of_direct_absorption_at_10_per_μm_eV": 1.0, "direct_absorption_at_589_nm_per_μm": 30, "efficiency_of_an_ideal_solar_cell_0.5_μm_thick_by_direct_absorption_percent": 13.9}, "structure": {"cell": {"a": 7.042, "b": 7.111, "c": 7.123, "alpha": 92.56, "beta": 93.6, "gamma": 94.99}, "sites": [["Ru", "1a", 0, 0, 0], ["Ru", "1a", 0.1301, 0.6908, 0.1634], ["W", "1a", 0.0855, 0.4944, 0.8189], ["W", "1a", 0.2968, 0.8284, 0.8624], ["W", "1a", 0.7926, 0.6523, 0.9497], ["W", "1a", 0.9597, 0.7901, 0.6588], ["Te", "1a", 0.1669, 0.1304, 0.6859], ["Te", "1a", 0.2852, 0.6262, 0.522], ["Te", "1a", 0.3313, 0.0261, 0.2001], ["Te", "1a", 0.4209, 0.5043, 0.0366], ["Te", "1a", 0.6677, 0.9785, 0.7845], ["Te", "1a", 0.7413, 0.4475, 0.6141], ["Te", "1a", 0.8228, 0.8528, 0.2856], ["Te", "1a", 0.9186, 0.3529, 0.1458]], "relaxed_in": "r²SCAN+rVV10", "starting_structure": "a guess, made by putting other elements into another crystal's structure, and relaxing or resizing it with learned potentials"}, "ground_state": {"method": "r²SCAN+rVV10", "program": "dft", "energy_above_hull_meV_per_atom": 56, "magnetic_order": "none"}, "notes_on_the_results": {"notes": ["Every transition is moved up by 0.33 eV, which makes the least direct gap 0.79 eV, as in HSE06. The band gap in HSE06 is 0.55 eV, and without phonons nothing is absorbed between the two.", "The transition across r²SCAN+rVV10's least direct gap, at the zone-boundary point k = (0, 0.5, −0.5), is weak: its Kane energy 2|p|²/m is 0.33 eV, as a mean over polarisations. The first transition at that point whose mean Kane energy is 1 eV or more lies 1.93 eV higher.", "The polarisations' onsets lie close together: their spread, from where one reaches 1 per μm to where all do, is 0.05 eV.", "Up to 8 eV, the mean ε₂, smoothed by 0.1 eV, has peaks of 14 at 1.5 eV and 17 at 4.0 eV.", "Light of 589 nm lies above the direct gap, so the index there is the real part of a complex one, which we haven't tested and which can change fast with the wavelength. The mean index doesn't rise from 656 nm to 486, where it is 4.08 and 3.83, so it has no Abbe number.", "Sunlight (AM1.5G) offers 65.0 mA/cm² above the band gap of 0.55 eV, of which a film 500 nm thick on a mirror, with no reflection at its front, absorbs 54.2 by direct transitions. With only the radiative loss of a perfect absorber with that gap, a film's efficiency would be 13.9%.", "Spin–orbit coupling, which is left out, narrows the least direct gap by 0.21 eV, and may move the onsets by as much. A solar cell's efficiency could be far from this one.", "The remaining notes are on the crystal's structure and ground state.", "In r²SCAN+rVV10, a gap as narrow as this crystal's is often half the real one, or less."]}, "run_times": {"this_property": ["HSE06 single point with band energies, 4 runs (14 atoms, 48 k-points): from 43 s to 62 s (both of those: bands at 15 k-points) on 32 vCPUs (AMD EPYC), summing to 3.7 min.", "HSE06 single point (14 atoms, 48 k-points): 40 s on 32 vCPUs (AMD EPYC).", "r²SCAN+rVV10 single point with independent-particle optics (14 atoms, 90 k-points, 203 bands, k·p interpolation between the k-points): 91 s on 16 vCPUs (AMD EPYC).", "r²SCAN+rVV10 single point with independent-particle optics (14 atoms, 90 k-points, 1 k-point for the optics, 48 empty bands): 41 s on 16 vCPUs (AMD EPYC).", "Together these used 2.9 vCPU-hours."]}}